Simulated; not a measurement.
{"formula": "Sr3Th2PuAs6", "space_group": "C2/m", "property": "electric field gradients and quadrupole couplings", "method": {"name": "r²SCAN+rVV10", "program": "dft", "known_error": "In our tests on 74 crystals, none a known magnet or with a U, 83 quadrupole couplings lay typically 10% from the measured ones, but small ones can be far off, and in four salts with nearly degenerate d orbitals Fe's Mössbauer splittings were mostly 1.6 to 3 times too large."}, "notes": ["The gradients are for atoms at rest. Vzz is the tensor's principal value of largest size. A coupling is the size of eQVzz/h, for the isotope's tabulated quadrupole moment Q (Stone, IAEA, INDC(NDS)-0833, 2021). A site's number counts its element's sites in the structure's order.", "Spin–orbit coupling is left out, which can move the gradients at and beside Th and Pu. In our tests it moved some heavy elements' by next to nothing, and Bi's in Bi₂Se₃ by over half.", "We haven't compared a gradient at Th with measurement, so the known error doesn't cover it.", "The remaining notes are on the crystal's structure and ground state.", "A partly filled 5f shell has several states in r²SCAN, and a calculation can end in one that is up to 0.1 eV per atom above the lowest, with another gap and another ranking of the magnetic orders.", "r²SCAN+rVV10 can choose the wrong magnetic order, or give one to a crystal that really has none."], "caution": "The crystal's structure or ground state is in some doubt; see the notes after the results.", "structure": {"cell": {"a": 7.475, "b": 12.963, "c": 7.567, "beta": 109.28}, "sites": [["Sr", "2a", 0, 0, 0], ["Sr", "4g", 0, 0.3327, 0], ["Th", "4h", 0, 0.1665, 0.5], ["Pu", "2d", 0, 0.5, 0.5], ["As", "4i", 0.2473, 0, 0.7249], ["As", "8j", 0.2389, 0.3358, 0.7252]], "relaxed_in": "r²SCAN+rVV10", "starting_structure": "a calculated one from the Alexandria database"}, "values": {"sites": {"Sr1": {"Vzz_1e21_V_per_m2": -1.8, "asymmetry": 0.79, "isotope": "87Sr", "quadrupole_coupling_size_MHz": 13.3, "highest_NQR_line_MHz": 2.1}, "Sr2": {"Vzz_1e21_V_per_m2": -1.67, "asymmetry": 0.26, "isotope": "87Sr", "quadrupole_coupling_size_MHz": 12.3, "highest_NQR_line_MHz": 2.04}, "Th": {"Vzz_1e21_V_per_m2": 7.57, "asymmetry": 0.1, "isotope": "229Th", "quadrupole_coupling_size_MHz": 569, "highest_NQR_line_MHz": 171}, "Pu": {"Vzz_1e21_V_per_m2": null}, "As1": {"Vzz_1e21_V_per_m2": 2.78, "asymmetry": 0.36, "Vzz_axis": "at 18° to its shortest bond (to Pu)", "isotope": "75As", "quadrupole_coupling_size_MHz": 20.9, "highest_NQR_line_MHz": 10.7}, "As2": {"Vzz_1e21_V_per_m2": 3.36, "asymmetry": 0.03, "isotope": "75As", "quadrupole_coupling_size_MHz": 25.3, "highest_NQR_line_MHz": 12.6}}}, "ground_state": {"method": "r²SCAN+rVV10", "program": "dft", "energy_above_hull_meV_per_atom": 6, "magnetic_order": "antiferromagnetic"}, "notes_on_the_results": {"notes": ["In 10²¹ V/m², Vzz comes out as −13.5 (asymmetry 0.36) at Pu. That isn't given as a value, since the f shell may be partly filled, and this calculation can't be relied on for which of its orbitals are filled.", "By Löwdin's projections, As1's p orbital along the axis of Vzz holds 1.29 electrons, and the two across it 1.31 each on average; As2's p orbital along the axis of Vzz holds 1.28 electrons, and the two across it 1.31 each on average. These counts move charge from anions to cations, so they compare only between sites with like neighbours, and to about 0.03 electron. In our tests an imbalance of under 0.2 electron followed the gradient poorly.", "The gradients are those of the magnetic state, whose order, uneven filling of the orbitals or slight distortion can give a site a gradient or an asymmetry that the structure's symmetry forbids. Where it makes a site's atoms differ, the largest is given. Vzz runs from +2.50 to +3.36 at As2. An NQR line leaves out the hyperfine field of that order, which would split it.", "The remaining notes are on the crystal's structure and ground state.", "The ground state's moments on plutonium are the spins alone, without the orbital moments that spin–orbit coupling brings. The real moments on plutonium, and their order, may be quite different, or they may vanish.", "The ground state's band edges weren't searched for again with spin–orbit coupling, so its gap with that may be too wide.", "In r²SCAN+rVV10, a gap as narrow as this crystal's is often half the real one, or less."]}, "run_times": {"this_property": ["r²SCAN+rVV10 single point with electric field gradients (24 atoms, 90 k-points, spin-polarised): 14 min on 32 vCPUs (Intel Xeon).", "r²SCAN+rVV10 single point (24 atoms, 90 k-points, spin-polarised): 17 min on 32 vCPUs (Intel Xeon).", "Together these used 17 vCPU-hours."]}}